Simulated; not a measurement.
{"formula": "ZnSb2F12", "space_group": "P-1", "property": "large polarons", "method": {"name": "r²SCAN+rVV10, by Fröhlich's model and Feynman's solution of it, from the band masses, the Born charges and the vibrations at Γ, with the response to a field in r²SCAN", "program": "dft", "known_error": "In our tests on six simple semiconductors and halides, the electrons' coupling lay within 20% of the value that follows from measurements in five (listed by Devreese, arXiv:cond-mat/0004497) and was half of it in CuCl (whose measured phonon we took from memory), and holes, edges of d or f bands and compounds of Pb, Bi or Po weren't tested."}, "notes": ["Spin–orbit coupling is left out. Where an edge is made of the levels of Sb, other than s levels, it can change that carrier's mass severalfold, and the other values change with the mass.", "Masses are in electron masses, at the polar phonons' energy from each band edge, and α is the Fröhlich coupling. The model leaves out short-range forces, which can trap a carrier whatever its α.", "Here k is in the reciprocal vectors of the cell that is given.", "The remaining notes are on the crystal's structure and ground state.", "The gap of a halide in r²SCAN+rVV10 is typically 25 to 35% too narrow, by our tests."], "structure": {"cell": {"a": 4.925, "b": 5.368, "c": 8.499, "alpha": 74.48, "beta": 89.79, "gamma": 62.98}, "sites": [["Zn", "1a", 0, 0, 0], ["Sb", "2i", 0.2621, 0.5117, 0.7331], ["F", "2i", -0.0002, 0.7324, 0.8714], ["F", "2i", 0.036, 0.2588, 0.4489], ["F", "2i", 0.068, 0.2632, 0.8011], ["F", "2i", 0.4539, 0.7454, 0.7134], ["F", "2i", 0.4595, 0.7435, 0.061], ["F", "2i", 0.4606, 0.7447, 0.3698]], "relaxed_in": "r²SCAN+rVV10", "starting_structure": "a guess, made by putting other elements into another crystal's structure, and relaxing or resizing it with learned potentials"}, "values": {"electron_frohlich_coupling": 3.62, "electron_polaron_binding_meV": 172, "electron_polaron_mass_m_e": 1.5, "hole_frohlich_coupling": null, "hole_polaron_binding_meV": null, "hole_polaron_mass_m_e": null, "mean_longitudinal_polar_phonon_meV": 45}, "ground_state": {"method": "r²SCAN+rVV10", "program": "dft", "energy_above_hull_meV_per_atom": 0, "magnetic_order": "none"}, "notes_on_the_results": {"notes": ["ε∞ is 2.23 and ε₀ is 4.99, and 1/ε∞ − 1/ε₀, as a mean over directions, is 0.248. The longitudinal polar modes that screen most lie between 23 and 89 meV. One mean stands for them only roughly.", "Electrons, at Γ: the conductivity mass is 0.67, and α uses ⟨√m⟩² = 0.67. Summed over the polar modes, α is 3.62, and with a mean phonon of 45 meV the length √(ħ/2mω) is 11.2 Å. The polaron is bound by 172 meV, and its mass is 1.5.", "Holes, at the zone-boundary point k = (0, 0, 0.5): the conductivity mass is 6.4, and α uses ⟨√m⟩² = 7.5. Summed over the polar modes, α is 12.13, and with a mean phonon of 45 meV the length √(ħ/2mω) is 3.4 Å. The polaron is bound by 834 meV, and its mass is 3800. With the band's anisotropy, the coupling is taken to add to the polaron's mass as α = 14.09 would in a round band. By direction and band, the masses run from about 3.5 to 18 or more, so one mass stands for them only roughly. The polaron's binding and mass are unsure, since so strongly coupled a carrier may well trap itself and hop, which a large polaron's model doesn't describe. None of these numbers for the holes counts as a value, since in r²SCAN+rVV10 another valley at the zone-boundary point k = (0.5, 0, −0.5), or a flat stretch of the band, lies within 0.05 eV of their edge, and the model leaves that out."]}, "run_times": {"this_property": ["r²SCAN+rVV10 finite-difference Γ-point phonons with their ground state (15 atoms, 60 k-points): 63 s on 16 vCPUs (AMD EPYC).", "r²SCAN DFPT permittivity and Born charges with their ground state (15 atoms, 60 k-points, further k-points of its own for the field's response): 17 s on 16 vCPUs (AMD EPYC).", "r²SCAN+rVV10 single point with band energies, 5 runs (15 atoms, 60 k-points): from 5 s (bands at 59 k-points) to 14 s (bands at 189 k-points) on 16 vCPUs, summing to 46 s.", "Together these used 34 vCPU-minutes."]}}